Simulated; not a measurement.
{"formula": "RbCd(SO4)2", "space_group": "P-3", "property": "band gap", "method": {"name": "HSE06, without phonons or spin–orbit coupling", "program": "dft", "known_error": "In our tests HSE06 and r²SCAN disagreed on which magnets are half-metals, as on Co₂MnSi and Co₂FeSi, and we have no test of one spin's gap against measurement."}, "notes": ["HSE06 exaggerates a metal's splitting of the spins, and can make a half-metal of one that really has no such gap, or no moments.", "The calculation keeps the crystal's symmetry, so it could miss a gap that needs orbitals or charges to order, or atoms to pair.", "The remaining notes are on the crystal's structure and ground state.", "Without a U, r²SCAN can turn an insulating oxide or halide with moments into a metal.", "r²SCAN can give a metal moments that are too large, or that the real one lacks, and can choose the wrong order."], "caution": "The crystal's structure or ground state is in some doubt; see the notes after the results.", "structure": {"cell": {"a": 4.98, "c": 8.556}, "sites": [["Rb", "1a", 0, 0, 0], ["Cd", "1b", 0, 0, 0.5], ["S", "2d", "1/3", "2/3", 0.2764], ["O", "2d", "1/3", "2/3", 0.1056], ["O", "6g", 0.0596, 0.3799, 0.3351]], "relaxed_in": "r²SCAN", "starting_structure": "a calculated one from the Alexandria database"}, "values": {"band_gap_eV": 0.0, "gap_of_one_spin_eV": 6.58, "sizes_of_the_largest_moments_within_atomic_spheres_μB": {"O": 0.13}}, "ground_state": {"method": "r²SCAN", "program": "dft", "energy_above_hull_meV_per_atom": 82, "band_gap_eV": 0.0, "magnetic_order": "ferromagnetic", "kind_of_order_is_decided_in_this_method": false}, "notes_on_the_results": {"notes": ["It is a half-metal in HSE06: the majority spin has a gap of 6.58 eV, with the Fermi level about 0.4 eV above the gap's lower edge.", "In r²SCAN it is a half-metal too.", "The remaining notes are on the crystal's structure and ground state.", "The magnetic order is undecided, since a rougher run with opposed spins, which are slight within the atomic spheres, ended near or below parallel spins and wasn't followed up.", "The ground state's Fermi level lies about 0.1 eV below a gap of about 5.2 eV, with 1 hole between them for every 12 atoms."]}, "run_times": {"this_property": ["HSE06 single point with band energies (12 atoms, 96 k-points, bands at 9 k-points, spin-polarised): 2.2 min on 16 vCPUs (Intel Xeon)."]}}